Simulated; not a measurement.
{"formula": "KAc4F13", "space_group": "I-4", "property": "relaxed structure and formation energy", "method": {"name": "r²SCAN", "program": "dft", "known_error": "On oxides and halides in our tests, it missed measured formation enthalpies by 0.07 eV per atom and volumes by 1% on average."}, "notes": ["A learned potential took the relaxation's first steps, and DFT finished it. No distortion of lower symmetry was looked for, except any that an order of spins or orbitals brings, so the crystal may be unstable against one.", "The values with spin–orbit coupling rest on a further run, with no atom moved. All the others leave it out.", "The hull is built from a list of measured and predicted phases of these elements, in the same method. Most of those were relaxed by a learned potential and then loosely by DFT, which in a few left the potential's cell as it was.", "A label such as F1 counts that element's sites, in the structure's order.", "The formation energy is relative to bcc K, fcc Ac and F₂ molecules.", "Our list of phases has no other structure of this formula, so none was compared.", "Actinium has no stable isotope, so this crystal is radioactive.", "The gap of a halide in r²SCAN is typically 25 to 35% too narrow, by our tests.", "With spin–orbit coupling a gap in r²SCAN is usually too narrow, so it needn't be nearer the real one than the gap without."], "structure": {"cell": {"a": 9.516, "c": 6.19}, "sites": [["K", "2a", 0, 0, 0], ["Ac", "8g", 0.0959, 0.3058, 0.5132], ["F", "2c", 0, 0.5, 0.25], ["F", "8g", 0.0635, 0.3618, 0.9074], ["F", "8g", 0.1059, 0.8254, 0.7195], ["F", "8g", 0.1097, 0.7814, 0.2651]], "relaxed_in": "r²SCAN", "before_relaxation": {"source": "a guess, made by putting other elements into another crystal's structure, and relaxing or resizing it with learned potentials", "space_group": "I-4", "cell": {"a": 9.496, "c": 6.178}, "sites": [["K", "2a", 0, 0, 0], ["Ac", "8g", 0.0971, 0.3058, 0.5125], ["F", "2c", 0, 0.5, 0.25], ["F", "8g", 0.0637, 0.3626, 0.9087], ["F", "8g", 0.1076, 0.8223, 0.7258], ["F", "8g", 0.1088, 0.782, 0.2657]]}}, "values": {"formation_energy_eV_per_atom": -4.395, "energy_above_hull_meV_per_atom": 7, "cohesive_energy_eV_per_atom": 5.86, "band_gap_eV": 7.74, "gap_is_direct": true, "least_direct_gap_eV": 7.74, "density_g_per_cm3": 7.08, "volume_Å3_per_atom": 15.57, "magnetic_order": "none", "formation_energy_with_spin_orbit_eV_per_atom": -4.389, "band_gap_with_spin_orbit_eV": 7.63, "least_direct_gap_with_spin_orbit_eV": 7.63, "dimensions_of_bonding": 3, "is_polar": false, "nearest_neighbours_Å": {"Ac–F": 2.5, "F–F": 2.57, "K–F": 2.61}, "neighbours": {"K": "8 F (4 at 2.61 and 4 at 2.85 Å) [KF₈ cube]", "Ac": "10 F at 2.50 to 2.87 Å", "F1": "4 F at 2.57 Å and 4 Ac at 2.63 Å", "F2": "3 Ac (1 at 2.52, 1 at 2.53 and 1 at 2.60 Å)", "F3": "3 Ac (1 at 2.50, 1 at 2.62 and 1 at 2.87 Å) and 1 K at 2.61 Å", "F4": "3 Ac (2 at 2.59 and 1 at 2.62 Å) and 1 K at 2.85 Å"}, "lowest_mixture_of_other_formulas": [{"formula": "AcF3", "space_group": "P6_3cm", "share_of_atoms": 0.667, "formation_energy_eV_per_atom": -4.577, "structure_is_by_analogy": true}, {"formula": "KAcF4", "space_group": "Cm", "share_of_atoms": 0.333, "formation_energy_eV_per_atom": -4.051, "structure_is_by_analogy": true}], "energy_above_that_mixture_meV_per_atom": 7}, "notes_on_the_results": {"notes": ["Through its 10 F, Ac shares faces with 3 Ac, and edges with 6 Ac. That count leaves out K.", "The relaxed crystal is itself among the listed phases, one built by analogy with a form of KSb₄F₁₃.", "No moments survive from a start with parallel spins.", "The band gap is direct, at Γ."]}, "run_times": {"relaxation_and_ground_state": ["The learned potential PET-MAD, first guess at the structure, which DFT may not use (18 atoms): 15 s on 4 vCPUs (AMD EPYC).", "r²SCAN single point, 3 runs (18 atoms): from 24 s (24 k-points) to 2.0 min (160 k-points) on 4 vCPUs (Intel Xeon), summing to 3.7 min.", "r²SCAN relaxation (18 atoms, 32 k-points, 6 steps): 3.6 min on 4 vCPUs (Intel Xeon).", "r²SCAN single point with band energies (18 atoms, 32 k-points, bands at 45 k-points): 36 s on 16 vCPUs (Intel Xeon).", "r²SCAN single point with band energies (18 atoms, 32 k-points, bands at 3 k-points): 55 s on 4 vCPUs (Intel Xeon).", "r²SCAN+SOC single point with band energies, 2 runs (18 atoms, 24 k-points): 51 s (bands at 8 k-points) and 7.0 min (with a search for the band edges over many further k-points) on 16 vCPUs (Intel Xeon).", "Together these used 2.8 vCPU-hours."]}}